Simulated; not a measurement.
{"material": "amorphous Si₃₁Ge₁₂Te₅₇", "family": "selector and phase-change alloys", "design": {"base": "Te", "second": "Ge", "second_percent": 12, "third": "Si", "third_percent": 31, "fourth": null, "fourth_percent": 0}, "nominal_atomic_percent": {"Ge": 12.0, "Si": 31.0, "Te": 57.0}, "method": "One cell of this glass, which learned potentials quenched from the melt and DFT then relaxed. One cell's values scatter about the glass's. The melts were cooled under a load, which was chosen to bring six trial glasses near their measured densities. So fast a quench leaves more disorder than a real glass has, and the composition may really crystallise or unmix. The cells were relaxed in r²SCAN+rVV10 at one k-point, without spin, first by VASP and then more tightly by our DFT code, which moved this cell's atoms by up to 0.06 Å. The density, the neighbours, the spectrum and HSE06's levels are our DFT code's, of the cells as it left them. The moduli, the formation energy and any dielectric constant are VASP's, of the cells as VASP had left them. A cell counts as relaxed if no force is over 0.15 eV/Å. A learned potential proposes how the ions follow a strain or a field, and directions in which it slides are pinned. That can leave one cell's modulus a fifth too high. The moduli are Voigt's averages, an upper bound. Neighbours are counted within 0.4 Å of the sum of their covalent radii but not across four-membered rings, and their means are over the atoms. The mean bond length averages each kind of bond's median. The formation energy is from the elements' crystals and molecules, whose runs had their own cutoff and k-meshes, with no correction. The electrons' responses are plain r²SCAN's. The spectrum is our DFT code's, of independent electrons on a 2×2×2 mesh, with the empty bands raised by HSE06's shift. Tauc's line is fitted where α is 100,000 to 400,000 per cm. The index is at 1550 nm, from that spectrum alone. The index leaves out the defects' absorption, below the Tauc gap or under 0.25 eV in r²SCAN. From that cut up to the foot of the range of Tauc's fit, or to 0.2 eV above the cut if that is higher, ε₂ is capped by a curve of Tauc's form, (1 − cut/E)², which is scaled to meet the spectrum there, so that ε₂ falls to zero with no step. That shape is a choice. The cut, and the share of ε₂ that the cap keeps, are the whole glass's. A nearly gapless cell's index can be a fifth from the others'. In plain r²SCAN this cell's gap is 0.30 eV at Γ, but 0.06 eV on the spectrum's mesh, so a gap at Γ overstates its band gap.", "check_against_measurements": {"summary": "Against measurements on chalcogenide films and glasses, this method's mean error, and its root-mean-square error in a change, were: density 3% low and 4% (32 cases, and 1 with no value); Young's modulus 14% low and 20% (32 cases); index 7% high and 11% (18 cases); dielectric constant κ 4% high and 24% (8 cases, and 2 with no value); Tauc gap 22% low and 29% (27 cases). Over amorphous materials of all sorts, they were 1% high and 2% for 50 bond lengths, and 1% high and 13% for 53 coordination numbers. Between like materials the Tauc gap did no better than predicting no change. There were too few cases to judge dielectric constant κ. No formation energy or thermal conductivity was compared. The check didn't have the cap on the spectrum, or our DFT code's relaxation, spectra and levels, so the errors with those are untested.", "properties": {"density": {"bar": "met", "least_change_taken_as_resolved": "10%"}, "Young's modulus": {"bar": "missed, with an error in a change of 20%, against a bar of 13% and 44% for predicting no change", "least_change_taken_as_resolved": "22%"}, "refractive index": {"bar": "missed, with an error in a change of 11%, against a bar of 3.5% and 22% for predicting no change", "least_change_taken_as_resolved": "13%"}, "mean bond length": {"bar": "missed, with an error in a change of 2.7% among films, against a bar of 2% and 22% for predicting no change", "least_change_taken_as_resolved": "4%"}, "mean coordination number": {"bar": "missed, with an error in a change of 13% (15% among films), against a bar of 10% and 69% for predicting no change", "least_change_taken_as_resolved": "17%"}}, "failed": {"Tauc gap, between like materials": "an error in a change of 29%, against a bar of 9% and 24% for predicting no change"}}, "atoms_in_the_cell": {"Ge": 12, "Si": 31, "Te": 57}, "density_g_per_cm3": 4.46, "youngs_modulus_gpa": null, "mean_coordination": 2.82, "mean_bond_length_angstrom": 2.53, "formation_energy_ev_per_atom": 0.019, "refractive_index": 3.052, "tauc_gap_ev": 1.279, "bulk_modulus_gpa": null, "shear_modulus_gpa": null, "hse06_gap_between_levels_at_gamma_ev": 0.434, "failures": ["It gave no response to a field. As VASP had left it, its gap in r²SCAN is under 0.25 eV, which is too narrow for a finite field."], "structure_from_the_learned_potential": {"cubic_cell_side_angstrom": 14.957, "positions_angstrom": {"Ge": [[9.877, 13.816, 6.169], [7.729, 8.086, 11.99], [1.805, 0.106, 14.204], [8.962, 3.359, 10.523], [4.873, 13.067, 2.006], [14.261, 4.679, 5.503], [12.892, 7.477, 8.15], [4.625, 11.048, 5.236], [13.263, 8.264, 4.676], [3.391, 4.824, 13.856], [14.55, 5.634, 7.771], [4.196, 14.702, 8.296]], "Si": [[9.631, 8.804, 10.654], [11.614, 1.964, 14.234], [6.39, 1.471, 2.764], [12.834, 9.75, 2.78], [2.574, 3.886, 7.2], [9.891, 14.619, 10.352], [5.888, 11.649, 10.04], [12.535, 12.027, 3.335], [6.334, 6.231, 4.634], [3.899, 4.351, 2.418], [7.886, 11.331, 8.751], [3.018, 10.76, 0.128], [5.926, 4.452, 1.326], [5.364, 10.866, 12.228], [12.566, 0.872, 2.408], [1.698, 2.836, 9.12], [9.79, 12.381, 9.62], [1.335, 11.767, 3.465], [0.918, 11.26, 1.212], [3.905, 12.228, 13.471], [7.393, 4.795, 3.129], [11.164, 6.995, 10.826], [10.929, 14.837, 13.381], [4.913, 3.439, 7.311], [10.832, 5.776, 12.787], [12.618, 13.567, 1.562], [4.132, 10.745, 8.683], [3.162, 3.494, 10.852], [13.884, 2.556, 14.429], [3.969, 9.075, 11.776], [9.657, 7.648, 3.453]], "Te": [[7.446, 8.502, 4.389], [0.124, 1.423, 12.569], [2.048, 13.246, 12.188], [3.983, 2.075, 3.424], [1.86, 4.758, 0.982], [3.982, 2.398, 12.999], [10.638, 9.16, 1.675], [2.138, 6.309, 7.712], [6.974, 14.027, 3.189], [2.558, 8.587, 13.852], [8.738, 8.979, 8.321], [5.22, 14.031, 14.586], [10.524, 2.099, 1.531], [2.707, 13.86, 3.256], [11.837, 3.684, 5.123], [14.707, 2.089, 1.805], [11.539, 12.514, 7.861], [12.255, 6.319, 14.785], [3.899, 6.353, 3.969], [4.895, 10.488, 1.824], [5.424, 3.256, 9.791], [10.565, 10.961, 11.579], [8.37, 5.807, 13.174], [7.402, 12.555, 6.644], [10.417, 5.316, 9.079], [9.409, 5.659, 1.981], [7.958, 2.642, 4.352], [9.619, 1.453, 8.65], [12.514, 1.002, 4.941], [10.567, 13.075, 0.185], [5.512, 7.346, 10.775], [10.213, 11.927, 4.201], [11.027, 7.219, 5.536], [5.727, 14.163, 10.334], [14.259, 3.52, 9.308], [6.793, 2.287, 0.396], [14.261, 9.316, 6.823], [2.255, 9.824, 10.087], [2.21, 9.822, 4.722], [14.405, 12.845, 4.827], [14.517, 9.145, 0.981], [11.307, 3.356, 12.047], [14.626, 13.13, 14.919], [12.261, 14.468, 11.28], [7.09, 9.878, 13.786], [6.566, 5.352, 7.006], [3.15, 12.519, 7.146], [1.22, 2.905, 5.273], [5.063, 9.091, 7.081], [8.579, 0.183, 12.47], [14.271, 4.905, 13.565], [13.506, 7.879, 10.703], [5.432, 6.257, 14.631], [5.596, 1.099, 6.564], [14.763, 6.422, 3.627], [1.713, 0.36, 8.855], [2.314, 5.733, 11.657]]}}, "structure_relaxed_by_dft": {"cubic_cell_side_angstrom": 14.972, "positions_angstrom": {"Ge": [[9.862, 13.638, 6.232], [7.769, 8.083, 12.05], [1.972, 0.309, 14.226], [9.083, 3.441, 10.422], [4.899, 12.939, 2.139], [14.292, 4.729, 5.521], [13.043, 7.638, 8.135], [4.491, 11.06, 5.319], [13.246, 8.361, 4.607], [3.429, 4.833, 13.91], [14.575, 5.695, 7.783], [4.069, 14.76, 8.259]], "Si": [[9.666, 8.806, 10.715], [11.612, 2.009, 14.232], [6.359, 1.39, 2.546], [12.802, 9.836, 2.708], [2.586, 3.959, 7.23], [9.861, 14.638, 10.271], [5.879, 11.697, 10.1], [12.535, 12.096, 3.284], [6.432, 6.139, 4.688], [3.986, 4.259, 2.349], [7.853, 11.324, 8.825], [2.972, 10.756, 0.134], [6.033, 4.467, 1.286], [5.372, 10.887, 12.272], [12.533, 0.895, 2.402], [1.681, 2.871, 9.121], [9.773, 12.374, 9.647], [1.281, 11.693, 3.478], [0.88, 11.306, 1.194], [3.899, 12.242, 13.523], [7.466, 4.78, 3.112], [11.219, 7.019, 10.846], [11.006, 14.905, 13.318], [4.904, 3.456, 7.345], [10.876, 5.784, 12.793], [12.661, 13.631, 1.536], [4.143, 10.738, 8.779], [3.152, 3.445, 10.864], [13.877, 2.615, 14.474], [3.995, 9.08, 11.827], [9.666, 7.674, 3.496]], "Te": [[7.404, 8.462, 4.378], [0.079, 1.391, 12.636], [2.155, 13.446, 12.222], [3.867, 1.804, 2.811], [1.897, 4.841, 1.032], [4.015, 2.389, 13.027], [10.583, 9.18, 1.687], [2.133, 6.37, 7.788], [7.066, 14.017, 3.136], [2.537, 8.576, 13.88], [8.724, 8.976, 8.403], [5.235, 13.953, 14.753], [10.454, 2.06, 1.493], [2.817, 13.682, 3.567], [11.877, 3.692, 5.188], [14.653, 2.171, 1.856], [11.512, 12.267, 7.84], [12.264, 6.306, 14.827], [3.967, 6.016, 4.182], [4.777, 10.353, 1.905], [5.432, 3.186, 9.814], [10.536, 10.99, 11.632], [8.422, 5.814, 13.244], [7.347, 12.451, 6.643], [10.638, 5.366, 9.028], [9.625, 5.558, 2.179], [7.745, 2.567, 4.307], [9.56, 1.454, 8.554], [12.309, 0.986, 4.945], [10.683, 13.092, 0.071], [5.554, 7.381, 10.803], [10.208, 11.908, 4.172], [11.03, 7.454, 5.621], [5.702, 14.219, 10.255], [14.273, 3.625, 9.368], [6.973, 2.355, 0.266], [14.334, 9.492, 6.733], [2.253, 9.824, 10.165], [2.125, 9.675, 4.707], [14.416, 12.866, 4.803], [14.449, 9.231, 0.884], [11.373, 3.361, 12.027], [14.735, 13.273, 0.017], [12.254, 14.57, 11.15], [7.098, 9.906, 13.818], [6.671, 5.277, 7.065], [3.059, 12.478, 7.267], [1.288, 3.034, 5.23], [5.069, 9.103, 7.157], [8.627, 0.177, 12.435], [14.335, 4.963, 13.623], [13.542, 7.976, 10.713], [5.446, 6.341, 14.728], [5.381, 1.127, 6.41], [14.72, 6.473, 3.604], [1.573, 0.4, 8.796], [2.341, 5.687, 11.709]]}}, "structure_as_vasp_had_left_it": {"cubic_cell_side_angstrom": 14.974, "positions_angstrom": {"Ge": [[9.869, 13.634, 6.247], [7.762, 8.071, 12.05], [1.966, 0.297, 14.25], [9.091, 3.421, 10.41], [4.898, 12.949, 2.137], [14.292, 4.735, 5.522], [13.035, 7.634, 8.13], [4.494, 11.072, 5.315], [13.243, 8.36, 4.602], [3.428, 4.839, 13.914], [14.583, 5.702, 7.785], [4.082, 14.77, 8.27]], "Si": [[9.663, 8.796, 10.721], [11.621, 2.003, 14.23], [6.357, 1.393, 2.56], [12.799, 9.84, 2.703], [2.592, 3.96, 7.226], [9.882, 14.625, 10.27], [5.885, 11.695, 10.114], [12.535, 12.099, 3.282], [6.432, 6.149, 4.681], [3.978, 4.262, 2.352], [7.857, 11.321, 8.837], [2.969, 10.758, 0.14], [6.023, 4.462, 1.288], [5.374, 10.879, 12.281], [12.525, 0.897, 2.399], [1.691, 2.879, 9.12], [9.782, 12.362, 9.656], [1.273, 11.698, 3.475], [0.876, 11.307, 1.193], [3.902, 12.236, 13.53], [7.458, 4.785, 3.107], [11.214, 7.012, 10.846], [11.015, 14.9, 13.32], [4.911, 3.465, 7.345], [10.872, 5.769, 12.785], [12.658, 13.635, 1.537], [4.151, 10.745, 8.786], [3.159, 3.459, 10.862], [13.882, 2.615, 14.478], [3.993, 9.079, 11.83], [9.665, 7.674, 3.487]], "Te": [[7.408, 8.472, 4.379], [0.09, 1.394, 12.641], [2.15, 13.438, 12.234], [3.867, 1.812, 2.851], [1.887, 4.836, 1.034], [4.024, 2.4, 13.023], [10.579, 9.188, 1.681], [2.145, 6.375, 7.783], [7.069, 14.02, 3.145], [2.535, 8.576, 13.887], [8.728, 8.972, 8.404], [5.243, 13.952, 14.745], [10.45, 2.067, 1.484], [2.802, 13.694, 3.551], [11.869, 3.708, 5.177], [14.654, 2.167, 1.862], [11.524, 12.251, 7.849], [12.25, 6.303, 14.826], [3.967, 6.044, 4.161], [4.775, 10.358, 1.914], [5.444, 3.207, 9.815], [10.533, 10.978, 11.647], [8.41, 5.775, 13.207], [7.347, 12.449, 6.655], [10.639, 5.364, 9.018], [9.6, 5.575, 2.143], [7.754, 2.577, 4.311], [9.601, 1.43, 8.541], [12.291, 0.991, 4.942], [10.679, 13.089, 0.073], [5.544, 7.381, 10.793], [10.207, 11.908, 4.174], [11.03, 7.427, 5.612], [5.704, 14.219, 10.281], [14.282, 3.626, 9.372], [6.96, 2.346, 0.27], [14.318, 9.506, 6.73], [2.253, 9.833, 10.167], [2.119, 9.684, 4.714], [14.414, 12.88, 4.801], [14.439, 9.236, 0.87], [11.385, 3.35, 12.02], [14.733, 13.275, 0.011], [12.273, 14.551, 11.158], [7.094, 9.889, 13.832], [6.671, 5.296, 7.062], [3.065, 12.489, 7.276], [1.285, 3.029, 5.232], [5.071, 9.11, 7.158], [8.638, 0.176, 12.429], [14.334, 4.966, 13.624], [13.531, 7.986, 10.712], [5.45, 6.343, 14.731], [5.422, 1.133, 6.431], [14.727, 6.477, 3.599], [1.578, 0.408, 8.796], [2.333, 5.696, 11.712]]}}, "notes_on_the_results": {"why_null": "Values of youngs_modulus_gpa, bulk_modulus_gpa and shear_modulus_gpa that aren't known to be sound are left out."}, "run_times": ["melt and quench on a learned NEP in LAMMPS, and an anneal on PET-MAD-S 1.6, 6 runs (100 atoms): 828 to 1,246 s each on 4 vCPUs (AMD EPYC).", "r²SCAN+rVV10 relaxation in our DFT code, 6 runs (100 atoms): 53 to 80 s each on 8 vCPUs (AMD EPYC).", "r²SCAN optical spectrum and HSE06 levels in our DFT code, 6 runs (100 atoms): 97 to 251 s each on 16 vCPUs (AMD EPYC, Intel Xeon)."]}